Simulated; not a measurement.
{"formula": "Ca3InGa", "space_group": "Cmcm", "property": "relaxed structure and formation energy", "method": {"name": "r²SCAN", "program": "dft", "known_error": "On alloys and other crystals with few anions or none in our tests, it missed measured formation enthalpies by 0.05 eV per atom and volumes by 1.5% on average. Its competing phases and elements may have used any of our builds. Put on one zero, their energies agreed within 0.13 meV per atom in nine of ten, but about one magnetic run in fifty ended in another state."}, "notes": ["A learned potential took the relaxation's first steps, and DFT finished it. No distortion of lower symmetry was looked for, except any that an order of spins or orbitals brings, so the crystal may be unstable against one.", "The hull is built from a list of measured and predicted phases of these elements, in the same method. Most of those were relaxed by a learned potential and then loosely by DFT, which in a few left the potential's cell as it was.", "The states at the Fermi level are averaged over about 0.1 eV.", "A label such as Ca1 counts that element's sites, in the structure's order.", "The formation energy is relative to fcc Ca, tetragonal In and α-Ga.", "Our list of phases has no other structure of this formula, so none was compared."], "values": {"formation_energy_eV_per_atom": -0.427, "energy_above_hull_meV_per_atom": 74, "cohesive_energy_eV_per_atom": 2.72, "band_gap_eV": 0.0, "states_at_fermi_level_per_eV_per_atom": 0.41, "unenhanced_sommerfeld_coefficient_mJ_per_K2_per_mol_of_atoms": 0.96, "density_g_per_cm3": 3.41, "volume_Å3_per_atom": 29.66, "magnetic_order": "none", "dimensions_of_bonding": 3, "is_polar": false, "nearest_neighbours_Å": {"Ca–Ga": 3.18, "Ca–In": 3.2}, "neighbours": {"Ca1": "2 Ga at 3.18 Å, 2 In at 3.20 Å and 9 Ca at 3.72 to 4.07 Å", "Ca2": "4 In at 3.28 Å, 4 Ga at 3.30 Å and 6 Ca (2 at 3.72 and 4 at 3.76 Å)", "Ca3": "2 Ga at 3.19 Å, 2 In at 3.21 Å and 9 Ca at 3.72 to 4.06 Å", "In": "8 Ca (2 at 3.20, 2 at 3.21 and 4 at 3.28 Å)", "Ga": "8 Ca (2 at 3.18, 2 at 3.19 and 4 at 3.30 Å)"}, "shortest_distances_of_other_pairs_Å": {"In–Ga": 3.76}, "lowest_mixture_of_other_formulas": [{"formula": "Ca5InGa2", "space_group": "I4/mcm", "share_of_atoms": 0.8, "formation_energy_eV_per_atom": -0.48, "structure_is_from": "Alexandria"}, {"formula": "CaIn", "space_group": "I4/mmm", "share_of_atoms": 0.2, "formation_energy_eV_per_atom": -0.586, "structure_is_from": "the Materials Project"}], "energy_above_that_mixture_meV_per_atom": 74}, "structure": {"cell": {"a": 5.318, "b": 21.026, "c": 5.306}, "sites": [["Ca", "4c", 0, 0.0734, 0.25], ["Ca", "4c", 0, 0.2501, 0.25], ["Ca", "4c", 0, 0.4272, 0.25], ["In", "4c", 0, 0.6585, 0.25], ["Ga", "4c", 0, 0.8431, 0.25]], "relaxed_in": "r²SCAN", "before_relaxation": {"source": "a calculated one from the Alexandria database", "space_group": "Cmcm", "cell": {"a": 5.354, "b": 20.854, "c": 5.353}, "sites": [["Ca", "4c", 0, 0.0715, 0.25], ["Ca", "4c", 0, 0.2501, 0.25], ["Ca", "4c", 0, 0.429, 0.25], ["In", "4c", 0, 0.6572, 0.25], ["Ga", "4c", 0, 0.8445, 0.25]]}}, "notes_on_the_results": {"notes": ["No moments survive from a start with parallel spins."]}, "run_times": {"relaxation_and_ground_state": ["The learned potential PET-MAD, first guess at the structure, which DFT may not use (10 atoms): 14 s on 4 vCPUs (AMD EPYC).", "r²SCAN single point, 3 runs (10 atoms): from 12 s (128 k-points, light settings) to 28 s (128 k-points, spin-polarised, light settings) on 4 vCPUs (AMD EPYC), summing to 65 s.", "r²SCAN relaxation, 2 runs (10 atoms): 16 s (128 k-points, 7 steps) and 21 s (320 k-points, 5 steps) on 16 vCPUs (AMD EPYC).", "r²SCAN single point with band energies (10 atoms, 144 k-points, bands at 152 k-points): 13 s on 16 vCPUs (AMD EPYC).", "Together these used 19 vCPU-minutes."]}}